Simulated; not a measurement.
{"material": "amorphous SiO₂/largely crystalline HfO₂ with an oxide layer of 50% Bi and 50% Sc, at 3.6×10¹⁴ cations/cm²", "family": "thinner and thicker dipole layers between amorphous silica and largely crystalline hafnia", "design": {"dopant": "Sc", "codopant": "Bi", "share": 50, "cations": 4}, "added_cations_1e14_per_cm2": {"Bi": 1.81, "Sc": 1.81}, "method": "Learned potentials made this structure. NEP89 quenched the two films, and PET-MAD relaxed them, and then, with every mass set to 25 u, melted the middle of the stack at 5000 K, held it at 3200 K for 4.5 ps, cooled it to 1400 K in 9 ps and then to 100 K, and relaxed it. r²SCAN at 500 eV (PAW, Γ point, dipole correction) then relaxed it for up to 12 steps, towards 0.12 eV/Å. Atoms tagged 0 stayed where the potentials put them, and those tagged 2 moved as one body. The undoped stacks' and crystalline oxides' values were calculated beforehand in the DFT code, with the same PAW files. A threshold shift is the vacuum step of a blank, which is the same stack with a layer of HfO₂, less this stack's. The blank's layer has as many cations as this one. What HSE06 adds to the blank is taken from a blank with eight. No cell was tested for whether bonds still join the silica to the hafnia.", "check_against_measurements": "At this dose the method failed its check. With La, Al and Y, mean shifts from the blank were 0.165 V off, where predicting no shift gives 0.166, though the three came out in the measured order. From the stack with no layer, which wasn't the check's zero, they were 0.05 V off. The measured values were interpolated or scaled from other doses, and the other elements and quantities are unchecked at this one. No measured shift was compared for Bi. Measured with Sc alone, in other stacks: −0.05 V for a whole film of its oxide, with fixed charge taken out (Adachi et al., ECS Transactions 11(4), 157, 2007).", "limits": "There is no silicon channel, gate metal or fixed charge, and the layer was put at the interface by hand. The potentials have no explicit long-range electrostatics. PET-MAD's energies favour large dipoles more than r²SCAN's do, so it probably exaggerates differences between layers. The slab's free faces can set its gap. The melt's height is fixed by an assumed volume for each oxide, which the added thickness mostly repeats.", "note": "This is one small glass. Its step scatters from glass to glass by 0.6 to 1.2 V, depending on the layer, so only the mean of many is a prediction. A state's shares are as the DFT code divides it among the atoms, and another division would give other shares.", "zero_of_the_shifts": "The blank only adds HfO₂ to HfO₂, which should shift nothing, yet its vacuum step lies 0.21 ± 0.05 V from that of the stack with no layer, for an unknown cause. So the zero of these shifts is unsure by about that much, and those from the blank were mostly more negative than the measured ones.", "threshold_shift_of_all_cells_V": {"mean": -0.332, "standard_error": 0.062, "cells": 126, "mean_from_the_stack_with_no_layer": -0.119}, "r2SCAN": {"vacuum_step_hafnia_less_silica_eV": -1.345, "slab_gap_eV": 3.862, "highest_filled_state_shares": {"O": 0.96, "Si": 0.0, "Hf": 0.04, "Bi": 0.0, "Sc": 0.0}, "lowest_empty_state_shares": {"O": 0.35, "Si": 0.02, "Hf": 0.03, "Bi": 0.44, "Sc": 0.17}, "threshold_shift_V": -1.026, "largest_force_left_eV_per_angstrom": 0.08, "dopants": {"Bi": {"effective_coordination_number": 3.26, "oxygen_bond_angstrom": 2.145, "share_of_its_oxygens_on_Si": 0.57, "share_of_its_oxygens_on_Hf": 0.57}, "Sc": {"effective_coordination_number": 4.0, "oxygen_bond_angstrom": 2.04, "share_of_its_oxygens_on_Si": 0.43, "share_of_its_oxygens_on_Hf": 0.71}}, "Si_O_Si_bridges": 42, "oxygens_on_one_Si": 12, "O_O_bonds": 0}, "structure_from_the_learned_potentials": {"cell_angstrom": [10.5, 10.5, 28.0], "elements": "O O Si O Si Si Si O O O O Si O O O O O O O Si O Si O Si O Si Si O O Si O Si O O O O O Si O O Si O Si Si O O Si O O O O Si Si O O O Si O Si O O O O O O O O Si O Si Si O O O O O Hf O O Hf Hf Hf O O Hf O O O O O Hf O O Hf Hf Hf Hf O O O O O Hf O Hf O O O Hf O O O O O O O Hf Hf Hf Hf Hf O Hf Hf O O O O O O Hf O O Hf O O O Hf O O Hf O O O O Bi Sc O O Bi O Sc O O", "tags": "1010111001001001011010101001001001000011101110100000010011100111011000101121211111112112222112121211112112212112222211111121211111112111122111111111111111", "positions_angstrom": [[3.41, 1.159, 9.806], [4.858, 1.587, 7.47], [5.019, 6.909, 9.333], [4.294, 5.002, 6.548], [9.917, 1.422, 10.635], [2.47, 0.899, 11.12], [2.116, 8.788, 12.895], [9.667, 4.363, 5.952], [8.791, 8.791, 8.096], [0.902, 0.848, 10.772], [9.619, 6.216, 7.616], [8.195, 3.984, 6.573], [4.217, 5.884, 10.29], [8.882, 0.385, 5.001], [7.023, 5.058, 6.217], [9.985, 2.895, 9.958], [2.601, 3.229, 5.736], [2.732, 9.958, 11.884], [7.504, 3.026, 10.712], [2.325, 1.642, 5.837], [0.596, 9.046, 13.498], [7.65, 1.052, 5.847], [4.286, 1.148, 13.981], [9.894, 7.629, 8.352], [5.746, 0.685, 17.417], [5.708, 5.776, 6.805], [1.197, 8.036, 6.076], [0.632, 5.372, 11.218], [0.794, 8.129, 7.674], [0.125, 5.529, 6.522], [5.813, 8.038, 10.181], [8.999, 10.402, 8.102], [2.305, 1.253, 7.44], [5.092, 6.888, 12.591], [0.942, 1.291, 5.095], [7.701, 0.554, 7.399], [5.988, 5.991, 8.393], [3.509, 1.893, 8.347], [6.642, 1.856, 12.943], [8.991, 6.659, 12.172], [4.439, 5.553, 11.841], [0.524, 9.231, 5.224], [5.854, 1.455, 14.32], [3.008, 2.125, 13.727], [3.34, 3.573, 14.299], [8.339, 3.732, 8.17], [1.569, 5.922, 12.434], [3.242, 3.494, 8.357], [4.696, 9.592, 6.913], [5.389, 7.23, 6.143], [7.774, 2.646, 5.794], [4.857, 0.524, 6.212], [4.173, 8.086, 6.821], [8.69, 5.246, 10.145], [3.883, 7.493, 8.315], [3.593, 0.827, 5.228], [8.597, 3.709, 9.724], [2.786, 2.126, 12.113], [9.777, 6.169, 10.857], [1.544, 5.079, 7.182], [6.196, 0.616, 5.314], [8.264, 4.007, 13.161], [5.694, 4.598, 12.172], [10.084, 7.453, 9.935], [0.556, 6.672, 5.456], [9.13, 0.412, 9.635], [1.943, 7.455, 12.006], [10.387, 0.167, 5.581], [2.803, 8.039, 5.96], [2.924, 4.26, 6.952], [7.862, 2.666, 12.278], [10.269, 0.291, 7.192], [5.098, 2.76, 19.51], [8.568, 1.039, 20.181], [6.153, 4.497, 21.175], [0.531, 4.891, 16.54], [1.878, 6.243, 22.152], [5.1, 6.251, 19.686], [8.378, 4.617, 16.42], [3.705, 8.177, 16.018], [4.307, 4.569, 15.671], [6.974, 9.845, 16.626], [5.912, 5.626, 14.794], [8.586, 7.932, 20.213], [9.563, 0.994, 21.93], [3.722, 2.99, 16.931], [2.494, 9.797, 16.254], [6.151, 0.996, 21.182], [8.349, 2.744, 22.276], [3.208, 7.995, 22.113], [7.041, 6.249, 20.557], [8.312, 8.111, 16.478], [2.619, 4.639, 18.532], [1.878, 9.74, 22.156], [4.103, 7.96, 20.26], [7.042, 2.745, 20.557], [2.108, 2.643, 18.154], [8.347, 6.239, 22.272], [7.676, 6.314, 18.426], [7.632, 2.754, 18.474], [7.284, 8.093, 13.159], [0.712, 8.047, 17.264], [9.565, 4.495, 21.917], [10.289, 6.198, 18.644], [7.017, 5.831, 13.123], [3.204, 0.992, 22.103], [0.126, 2.736, 21.214], [5.664, 8.099, 16.353], [7.041, 9.746, 20.56], [8.533, 4.492, 20.179], [2.669, 6.332, 20.324], [8.347, 9.74, 22.283], [0.126, 6.242, 21.216], [0.125, 9.74, 21.225], [6.151, 7.996, 21.184], [0.838, 4.49, 22.99], [3.976, 4.623, 20.209], [4.147, 0.957, 20.287], [7.07, 6.263, 16.443], [9.222, 4.541, 18.22], [5.798, 2.625, 17.449], [5.699, 4.784, 17.176], [9.563, 7.995, 21.926], [9.289, 8.053, 18.259], [3.206, 4.496, 22.102], [3.129, 6.222, 16.058], [1.62, 1.61, 14.386], [2.543, 9.603, 20.238], [10.302, 9.83, 18.703], [10.439, 2.957, 18.459], [1.592, 6.189, 17.657], [5.057, 9.728, 19.79], [0.838, 0.995, 22.999], [9.396, 1.124, 18.258], [8.631, 0.61, 16.545], [3.243, 8.542, 14.044], [0.885, 1.072, 17.313], [1.877, 2.742, 22.15], [0.837, 7.989, 22.997], [7.656, 9.588, 18.598], [1.821, 9.706, 18.228], [2.993, 5.168, 12.432], [3.046, 0.901, 18.565], [2.637, 2.746, 20.238], [5.926, 2.699, 15.382], [0.638, 0.092, 15.345], [9.828, 4.834, 14.901], [9.146, 1.607, 12.081], [3.166, 8.028, 18.127], [5.604, 8.87, 12.134], [8.466, 6.321, 14.664], [9.234, 7.897, 13.66], [6.464, 0.038, 14.786], [0.684, 5.839, 13.788]]}, "structure_after_r2SCAN": {"cell_angstrom": [10.5, 10.5, 28.0], "elements": "O O Si O Si Si Si O O O O Si O O O O O O O Si O Si O Si O Si Si O O Si O Si O O O O O Si O O Si O Si Si O O Si O O O O Si Si O O O Si O Si O O O O O O O O Si O Si Si O O O O O Hf O O Hf Hf Hf O O Hf O O O O O Hf O O Hf Hf Hf Hf O O O O O Hf O Hf O O O Hf O O O O O O O Hf Hf Hf Hf Hf O Hf Hf O O O O O O Hf O O Hf O O O Hf O O Hf O O O O Bi Sc O O Bi O Sc O O", "tags": "1010111001001001011010101001001001000011101110100000010011100111011000101121211111112112222112121211112112212112222211111121211111112111122111111111111111", "positions_angstrom": [[3.459, 1.176, 9.812], [4.858, 1.587, 7.47], [5.038, 6.927, 9.336], [4.294, 5.002, 6.548], [10.028, 1.418, 10.611], [2.579, 0.913, 11.165], [2.268, 8.805, 12.949], [9.667, 4.363, 5.952], [8.791, 8.791, 8.096], [1.01, 0.854, 10.813], [9.619, 6.216, 7.616], [8.195, 3.984, 6.573], [4.286, 5.916, 10.343], [8.882, 0.385, 5.001], [7.023, 5.058, 6.217], [10.082, 2.862, 9.87], [2.601, 3.229, 5.736], [2.87, 9.981, 11.938], [7.627, 3.043, 10.736], [2.325, 1.642, 5.837], [0.748, 9.062, 13.546], [7.65, 1.052, 5.847], [4.531, 1.141, 14.018], [9.894, 7.629, 8.352], [6.048, 0.713, 17.531], [5.708, 5.776, 6.805], [1.197, 8.036, 6.076], [0.79, 5.414, 11.234], [0.794, 8.129, 7.674], [0.125, 5.529, 6.522], [5.847, 8.066, 10.157], [8.999, 10.402, 8.102], [2.305, 1.253, 7.44], [5.234, 6.925, 12.629], [0.942, 1.291, 5.095], [7.701, 0.554, 7.399], [5.988, 5.991, 8.393], [3.509, 1.893, 8.347], [6.845, 1.88, 13.001], [9.131, 6.656, 12.184], [4.574, 5.587, 11.885], [0.524, 9.231, 5.224], [6.089, 1.471, 14.388], [3.258, 2.132, 13.778], [3.644, 3.579, 14.333], [8.339, 3.732, 8.17], [1.721, 5.967, 12.454], [3.242, 3.494, 8.357], [4.696, 9.592, 6.913], [5.389, 7.23, 6.143], [7.774, 2.646, 5.794], [4.857, 0.524, 6.212], [4.173, 8.086, 6.821], [8.856, 5.22, 10.147], [3.883, 7.493, 8.315], [3.593, 0.827, 5.228], [8.696, 3.697, 9.706], [2.944, 2.114, 12.176], [9.91, 6.167, 10.867], [1.544, 5.079, 7.182], [6.196, 0.616, 5.314], [8.43, 4.051, 13.171], [5.847, 4.647, 12.194], [10.144, 7.455, 9.928], [0.556, 6.672, 5.456], [9.2, 0.396, 9.641], [2.115, 7.492, 12.025], [10.387, 0.167, 5.581], [2.803, 8.039, 5.96], [2.924, 4.26, 6.952], [8.028, 2.709, 12.3], [10.269, 0.291, 7.192], [5.395, 2.783, 19.603], [8.863, 1.066, 20.268], [6.45, 4.518, 21.267], [0.76, 4.949, 16.572], [2.176, 6.264, 22.243], [5.399, 6.272, 19.782], [8.625, 4.667, 16.481], [3.953, 8.188, 16.094], [4.553, 4.582, 15.737], [7.243, 9.871, 16.704], [6.126, 5.665, 14.86], [8.882, 7.953, 20.301], [9.861, 1.015, 22.021], [3.982, 3.012, 17.026], [2.794, 9.837, 16.367], [6.449, 1.017, 21.274], [8.647, 2.765, 22.368], [3.505, 8.016, 22.205], [7.338, 6.27, 20.648], [8.575, 8.128, 16.563], [2.864, 4.668, 18.618], [2.176, 9.761, 22.247], [4.403, 7.98, 20.359], [7.339, 2.766, 20.649], [2.386, 2.664, 18.253], [8.645, 6.26, 22.364], [7.943, 6.333, 18.504], [7.918, 2.787, 18.548], [7.444, 8.106, 13.162], [0.993, 8.076, 17.36], [9.862, 4.516, 22.008], [10.556, 6.215, 18.726], [7.174, 5.865, 13.16], [3.501, 1.013, 22.194], [0.424, 2.758, 21.305], [5.916, 8.137, 16.411], [7.339, 9.767, 20.652], [8.827, 4.513, 20.267], [2.973, 6.348, 20.423], [8.644, 9.761, 22.374], [0.423, 6.263, 21.308], [0.423, 9.761, 21.316], [6.448, 8.017, 21.275], [1.136, 4.511, 23.081], [4.262, 4.65, 20.298], [4.448, 0.983, 20.381], [7.307, 6.293, 16.511], [9.472, 4.57, 18.293], [6.065, 2.653, 17.533], [5.953, 4.805, 17.243], [9.861, 8.016, 22.017], [9.564, 8.08, 18.337], [3.503, 4.517, 22.193], [3.379, 6.241, 16.131], [1.896, 1.649, 14.515], [2.838, 9.608, 20.333], [10.587, 9.852, 18.802], [10.712, 3.004, 18.527], [1.844, 6.196, 17.716], [5.354, 9.749, 19.893], [1.135, 1.016, 23.09], [9.675, 1.151, 18.338], [8.928, 0.61, 16.625], [3.379, 8.565, 14.118], [1.157, 1.09, 17.418], [2.175, 2.762, 22.241], [1.134, 8.01, 23.088], [7.942, 9.607, 18.682], [2.112, 9.723, 18.344], [3.136, 5.198, 12.506], [3.323, 0.922, 18.671], [2.936, 2.776, 20.333], [6.164, 2.705, 15.462], [0.947, 0.097, 15.456], [10.025, 4.881, 14.959], [9.3, 1.656, 12.066], [3.451, 8.049, 18.203], [5.759, 8.891, 12.121], [8.653, 6.363, 14.701], [9.411, 7.907, 13.667], [6.73, 0.077, 14.878], [0.822, 5.925, 13.802]]}, "run_times": ["melt and quench of 2 cells with the learned potential PET-MAD, 64 runs (154 atoms): 2,175 to 4,203 s each on 4 vCPUs (AMD EPYC, Intel Xeon).", "r²SCAN relaxation, 128 runs (154 atoms): 75 to 1,168 s each on 16 vCPUs (AMD EPYC, Intel Xeon).", "HSE06 single point, 4 runs (154 atoms): 345 to 671 s each on 16 vCPUs (AMD EPYC, Intel Xeon)."]}